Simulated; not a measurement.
{"formula": "Pd4Se", "space_group": "P-42_1c", "property": "phonon-limited electrical resistivity", "method": {"name": "Harmonic phonons and their coupling to the electrons by linear response in r²SCAN, without spin–orbit coupling, and then the Boltzmann equation, whose result our own script scales to the converged plasma energy", "program": "dft", "known_error": "In our tests it gave 0.35 to 1.6 times the measured resistivities of 37 compounds, and typically 0.85 times."}, "notes": ["The mesh of phonons stands for a supercell 11 Å wide. The electrons' smearing of 0.4 eV, with which the phonons were calculated, can hide a weak charge-density wave. For the sums over the Fermi surface, the phonons and their coupling were interpolated onto a much denser mesh.", "The resistivity that is given without an axis is the inverse of the conductivity's mean over directions, the mean free path is a mean too, and the plasma energy a root mean square.", "In our tests on 20 superconductors, λ in r²SCAN was typically 1.5 times the value inferred from experiment."], "caution": "Some of these results are doubtful; see the notes after them.", "values": {"resistivity_300K_microohm_cm": 54, "resistivity_by_axis_300K_microohm_cm": {"a": 48, "c": 70}, "resistivity_rise_300K_percent_per_K": 0.35, "resistivity_77K_microohm_cm": 10, "resistivity_of_8nm_wire_along_best_of_three_axes_300K_microohm_cm": 70, "current_weighted_mean_free_path_300K_nm": 4.7, "drude_lifetime_300K_fs": 13, "electronic_thermal_conductivity_by_wiedemann_franz_300K_W_per_m_K": 14, "plasma_energy_eV": 2.6, "plasma_energy_by_axis_eV": {"a": 2.8, "c": 2.3}, "root_mean_square_fermi_speed_1e6_m_per_s": 0.31, "states_of_both_spins_at_fermi_level_per_eV_per_atom": 0.44, "electron_phonon_coupling_lambda": 0.3, "transport_electron_phonon_coupling": 0.31, "phonon_energy_below_which_half_of_the_transport_coupling_lies_meV": 12, "phonon_energy_below_which_half_of_the_resistivity_at_77K_lies_meV": 10}, "structure": {"cell": {"a": 5.272, "c": 5.691}, "sites": [["Pd", "8e", 0.1296, 0.2681, 0.3441], ["Se", "2a", 0, 0, 0]], "relaxed_in": "r²SCAN", "starting_structure": "a calculated one from the Materials Project"}, "ground_state": {"method": "r²SCAN", "program": "dft", "energy_above_hull_meV_per_atom": 0, "magnetic_order": "none"}, "notes_on_the_results": {"notes": ["In μΩ cm, the resistivity is 1207 times the transport coupling, λ_tr, over the square of the plasma energy in eV, times 0.98 for how fully 300 K excites the phonons, and times 1.01 for the rest: the current favours the states that scatter least, and the bands change within kT of the Fermi level. The rise with temperature and the value at 77 K are by Ziman's formula, which at 77 K lay 10 to 80% above the full Boltzmann equation in our tests.", "The wire is a square one along a, the best of three directions at right angles, whose walls scatter every electron diffusely. Wires in other directions may differ: in our two tests on cubic metals, they gave up to 7% more in NiAl, and about twice as much in ReO₃.", "The mean free path isn't scaled to the converged plasma energy, and its convergence with the mesh for the Fermi surface wasn't checked. With an eighth of the points on the mesh for the Fermi surface, the resistivity comes out 8% lower, and changes by up to 8% along single directions, and the wire's differs by 7%. That is usually mostly the coarser mesh's own error, and no error bar. The full mesh's density of states is within 3% of the converged one. The phonons' own mesh wasn't refined. At q = (0, 0, 0.5), q = (0.5, 0, 0.5) and q = (0.5, 0.5, 0.5) in the reciprocal axes of the cell that is given, where a distortion would double the primitive cell, the phonons are merely interpolated, so an instability there could be missed."]}, "run_times": {"this_property": ["r²SCAN single point, 2 runs (10 atoms): 8 s (54 k-points) and 72 s (588 k-points) on 4 vCPUs.", "r²SCAN relaxation (10 atoms, 250 k-points, 2 steps): 55 s on 4 vCPUs (Intel Xeon).", "r²SCAN DFPT electron–phonon coupling with its ground state, Boltzmann resistivity and Eliashberg equations (10 atoms, 216 k-points, 8-point q-mesh, 4,096-point fine k- and q-mesh): 1.8 h on 60 vCPUs (Intel Xeon).", "Together these used 109 vCPU-hours."]}}